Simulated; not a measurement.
{"formula": "Fe15Rh", "space_group": "Pm-3m", "property": "magnetic ground state among collinear orders", "method": {"name": "r²SCAN", "program": "dft", "known_error": "On metals of V to Ni other than oxides and halides in our tests, it told rightly whether a magnet has a net moment or is an antiferromagnet in 82 of 96, made strong magnets' net moments 14% too large on average, and gave moments to 13 of 22 that have no magnetic order. Its competing phases and elements may have used any of our builds. Put on one zero, their energies agreed within 0.13 meV per atom in nine of ten, but about one magnetic run in fifty ended in another state."}, "notes": ["The moments are spins alone, and a site's is that within a sphere whose radius is about 0.4 of its atom's shortest bond.", "A label such as Fe1 counts that element's sites, in the structure's order.", "Moments that are too large can reverse the polarisation's sign, as they do in iron.", "r²SCAN puts the magnetic metals Cr, Fe and Co too low in energy beside many of their compounds, so one that has been made can seem unstable, most of all where that element is among its competing phases.", "In our tests r²SCAN made most magnetic metals' net moments too large, a few by over half. A weak moment can be several times too large, and even a large one may not be real."], "caution": "Some of these results are doubtful; see the notes after them.", "values": {"magnetic_order": "ferromagnetic", "kind_of_order_is_decided_in_this_method": true, "net_moment_μB_per_formula_unit": 41.13, "magnetisation_T": 2.51, "site_moments_μB": {"Fe1": 2.73, "Fe2": 2.8, "Fe3": 2.8, "Fe4": 2.88, "Rh": 0.87}, "spin_polarisation_at_fermi_level_percent": -65, "list_of_orders": [{"order": "parallel spins", "energy_meV_per_magnetic_atom": 0}, {"order": "parallel spins on Fe2, Fe3 and Fe4 with Fe1 opposed", "energy_meV_per_magnetic_atom": 84}, {"order": "spins opposed in none of the Fe1–Fe4 pairs at 2.47 Å, none of the Fe3–Fe4 pairs at 2.48 Å, all of the Fe2–Fe4 pairs at 2.50 Å and none of the Fe4–Fe4 pairs at 2.85 Å", "energy_meV_per_magnetic_atom": 279}, {"order": "spins opposed in all of the Fe1–Fe4 pairs at 2.47 Å, none of the Fe3–Fe4 pairs at 2.48 Å, all of the Fe2–Fe4 pairs at 2.50 Å and none of the Fe4–Fe4 pairs at 2.85 Å", "energy_meV_per_magnetic_atom": 378}]}, "structure": {"cell": {"a": 5.758}, "sites": [["Fe", "1a", 0, 0, 0], ["Fe", "3c", 0, 0.5, 0.5], ["Fe", "3d", 0.5, 0, 0], ["Fe", "8g", 0.2473, 0.2473, 0.2473], ["Rh", "1b", 0.5, 0.5, 0.5]], "relaxed_in": "r²SCAN", "starting_structure": "a guess, made by putting other elements into another crystal's structure, and relaxing or resizing it with learned potentials"}, "ground_state": {"method": "r²SCAN", "program": "dft", "energy_above_hull_meV_per_atom": 3}, "notes_on_the_results": {"notes": ["By their coarse meshes of k-points, the list's energies can be several meV off.", "The polarisation is averaged over about 0.1 eV, and is negative since it favours the minority spin.", "This is the lowest state found from 13 collinear starts. The list's distances and energies, per Fe, are from rougher runs with fewer k-points, on the structure relaxed from parallel spins. With the two compared states relaxed and with the full k-points, the best other state (spins opposed in half of the Fe1–Fe4 pairs at 2.47 Å, half of Fe3–Fe4 at 2.48 Å, half of Fe2–Fe4 at 2.50 Å and 1/3 of Fe4–Fe4 at 2.85 Å) lies 267 meV per Fe higher. The list leaves out further states, from +287 up.", "The ground state leaves out spin–orbit coupling, which is strong on Rh, and can change or remove the moments, and with them the order and any gap."]}}